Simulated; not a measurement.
{"formula": "AlVMoO6", "space_group": "P4_2nm", "property": "orbital make-up of the electronic states", "method": {"name": "r²SCAN+U (U = 1 eV on V and 2.7 eV on Mo), with Löwdin's projections of the states", "program": "our DFT code", "known_error": "In our tests on eleven compounds of Cr to Ni, VASP's U, which acts on other orbitals than our DFT code's, gave the d states 1 to 9 points more of the valence edge, in one made the lowest empty state another band's, and moved the d states' centre up by up to 0.4 eV and the anion's p down by up to 0.6 in the five where those were compared, while another choice of orbitals often changes a share by 10 to 60% of itself."}, "notes": ["Our DFT code projects the states on free atoms' orbitals, made orthogonal by Löwdin's method, and our own script averages over energy, so counts and shares are approximate.", "A shell's centre is the mean energy of the middle 80% of its filled states, over all its element's atoms, and its marks are the means around their 10% and 90% points. Its count includes its share of the bonds, so a formally empty shell has one too.", "What a shell has below the lowest energy that is counted, as in the 2s bands of N, O and F, is left out, so its count can be short.", "Energies are from the valence-band top, and states are counted down to −12 eV. A shell may have gaps between its marks, so its centre is a mean and needn't be a level. Weight in a distant band can pull a mark far out, and the centre too.", "The U lowers the filled states of the shell that it acts on and raises the empty ones, so these figures depend on its size.", "The shares of the highest filled and the lowest empty state are means over any states that are degenerate with them. Those within 0.3 eV can differ, since a flatter band nearby can outweigh that state.", "The rest of the states lies in shells that aren't named, such as most elements' outer s, or in no orbital, as between the atoms. Most metals' empty p shells aren't projected on, so their neighbours' counts and shares take in part of that weight.", "The remaining notes are on the crystal's structure and ground state.", "The gap in r²SCAN+U may be too narrow, but a U on Mo or W can also open a gap in a crystal that is really a metal.", "r²SCAN+U can choose the wrong magnetic order, or give one to a crystal that really has none.", "A U can give moments to a compound with one d electron that really has none, as it does the metal SrVO₃, and VO₂, whose ions really pair."], "caution": "The crystal's structure or ground state is in some doubt; see the notes after the results.", "values": {"filled_shells": {"Al 3p": {"electrons_per_atom": 0.6, "centre_eV": -5.02, "lower_mark_eV": -6.5, "upper_mark_eV": -2.5}, "V 3d": {"electrons_per_atom": 2.9, "centre_eV": -3.13, "lower_mark_eV": -6.0, "upper_mark_eV": -0.1}, "Mo 4d": {"electrons_per_atom": 3.4, "centre_eV": -4.29, "lower_mark_eV": -6.8, "upper_mark_eV": -0.5}, "O 2p": {"electrons_per_atom": 4.9, "centre_eV": -3.51, "lower_mark_eV": -6.1, "upper_mark_eV": -1.4}}, "shares_within_0.3_eV_of_the_valence_band_top_percent": {"V 3d": 50, "O 2p": 29, "Mo 4d": 18, "Al 3p": 1, "the rest": 3}, "shares_within_0.3_eV_of_the_conduction_band_bottom_percent": {"V 3d": 57, "Mo 4d": 24, "O 2p": 17, "Al 3p": 1, "the rest": 2}, "shares_of_the_highest_filled_state_percent": {"V 3d": 59, "O 2p": 30, "Mo 4d": 9, "Al 3p": 1, "the rest": 2}, "shares_of_the_lowest_empty_state_percent": {"V 3d": 55, "Mo 4d": 30, "O 2p": 13, "Al 3p": 1, "the rest": 1}}, "structure": {"cell": {"a": 4.471, "c": 8.946}, "sites": [["Al", "2a", 0, 0, 0], ["V", "2a", 0, 0, 0.3374], ["Mo", "2a", 0, 0, 0.6648], ["O", "4c", 0.1976, 0.1976, 0.1626], ["O", "4c", 0.2016, 0.2016, 0.8382], ["O", "4c", 0.2036, 0.2036, 0.4971]], "relaxed_in": "r²SCAN+U (U = 1 eV on V and 2.7 eV on Mo)", "starting_structure": "a calculated one from the Alexandria database"}, "ground_state": {"method": "r²SCAN+U", "program": "our DFT code", "energy_above_hull_meV_per_atom": 21, "magnetic_order": "antiferromagnetic"}, "notes_on_the_results": {"notes": ["The remaining notes are on the crystal's structure and ground state.", "The electrons with a U may settle in several states, and this is the lowest that a search found in this cell."]}, "run_times": {"this_property": ["Our DFT code, r²SCAN+U single point with density of states (18 atoms, 108 k-points, 1,183-point k-mesh for the density of states, spin-polarised): 77 s on 16 vCPUs (AMD EPYC)."]}}